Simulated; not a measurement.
{"formula": "Rh3PdIn4", "space_group": "R-3m", "property": "surface energy and work function", "of": {"face": "(0 0 0 1)", "termination": "half a plane of Pd, with In at 0.95 Å beneath it as cut"}, "method": {"name": "r²SCAN on a slab", "program": "dft", "known_error": "In our r²SCAN tests, work functions were 0.2 eV too low on average and up to 0.7 (37 faces of 16 crystals), and five elements' mean surface energies within 21% of measurement; compounds' are untested."}, "notes": ["The surface stress is rough: in our test on one face of a metal, it went from 0.8 to 1.9 N/m with the mesh and the thickness.", "The cut leaves half of one plane on each side, and a face that ends in a whole plane can have very different values.", "The cut breaks 22.3 Pd–In (2.80 to 2.81 Å), 16.7 In–In (3.25 Å), 16.7 Rh–Pd (3.22 Å) and 11.1 Rh–In (2.81 Å) bonds per nm², for the two new faces together.", "The slab is bare and stoichiometric. A learned potential (PET-OMat) chose its cut and starting positions, from which r²SCAN relaxed it. A reconstruction may have been missed, and no other thickness was tried."], "structure": {"cell": {"a": 4.552, "c": 22.332}, "sites": [["Rh", "3a", 0, 0, 0], ["Rh", "6c", 0, 0, 0.25], ["Pd", "3b", 0, 0, 0.5], ["In", "6c", 0, 0, 0.1239], ["In", "6c", 0, 0, 0.374]], "relaxed_in": "r²SCAN", "starting_structure": "a calculated one from the Alexandria database", "slab": {"atoms": 32, "thickness_A": 14.9, "surface_cell": {"a": 4.55, "b": 7.88, "gamma": 90.0}}}, "values": {"surface_energy_J_per_m2": 1.12, "work_function_eV": 4.53, "tensile_surface_stress_averaged_over_directions_N_per_m": 2.9, "outer_atoms_move_out_from_slab_middle_A": {"Pd": -0.35}}, "ground_state": {"method": "r²SCAN", "program": "dft", "energy_above_hull_meV_per_atom": 24, "magnetic_order": "none"}, "notes_on_the_results": {"notes": ["Another cut of this face gives 1.18 J/m², as the mean of its two sides."]}, "run_times": {"this_property": ["The learned potential PET-OMat, first guess at the structure, which DFT may not use (8 atoms): 8 s on 4 vCPUs (Intel Xeon).", "The learned potential PET-OMat, screening and relaxations of candidate slabs, 3 runs (at most 112 atoms): from 26 s (1 face) to 1.8 min (15 faces) on 16 vCPUs, summing to 3.0 min.", "r²SCAN relaxation in a fixed cell, 5 runs (cell with vacuum): from 9 s (16 atoms, 64 k-points, 4 steps) to 51 s (32 atoms, 40 k-points, 5 steps) on 16 vCPUs, summing to 2.8 min.", "r²SCAN single point, 6 runs: from 34 s (16 atoms, 714 k-points) to 2.2 min (48 atoms, 42 k-points, cell with vacuum) on 16 vCPUs, summing to 6.2 min.", "r²SCAN single point, 4 runs: from 24 s (16 atoms, 144 k-points, cell with vacuum) to 60 s (8 atoms, 1,421 k-points) on 4 vCPUs (AMD EPYC), summing to 2.9 min.", "Together these used 3.4 vCPU-hours.", "These runs were for 5 cuts of its faces together."]}}